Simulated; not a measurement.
{"formula": "CaMgP2Se6", "space_group": "R3", "property": "piezoelectric response", "method": {"name": "r²SCAN+rVV10, from the Berry phases and stresses of strained cells, the Born charges and the vibrations at Γ, at 0 K, with the response to a field in r²SCAN", "program": "dft", "known_error": "In our tests of r²SCAN on three crystals like wurtzite, d₃₃ was 2 to 20% from the measured one, and a soft crystal's coefficients, or those whose electrons' and atoms' parts largely cancel, can be much further off."}, "notes": ["The coefficients are the independent ones of one domain, in Voigt's notation, with x along a and y in the plane of a and b. e is for a held strain, and d for a free crystal. Both change sign in the inverted crystal.", "The remaining notes are on the crystal's structure and ground state.", "The gap in r²SCAN+rVV10 is typically 20 to 30% too narrow, by our tests."], "caution": "Some of these results are doubtful; see the notes after them.", "structure": {"cell": {"a": 6.579, "c": 20.338}, "sites": [["Ca", "3a", 0, 0, 0], ["Mg", "3a", 0, 0, 0.3408], ["P", "3a", 0, 0, 0.615], ["P", "3a", 0, 0, 0.7251], ["Se", "9b", 0.0044, 0.6327, 0.9175], ["Se", "9b", 0.0228, 0.3397, 0.4236]], "relaxed_in": "r²SCAN+rVV10", "starting_structure": "a calculated one from the Materials Project"}, "values": {"largest_longitudinal_e_C_per_m2": 0.08, "largest_longitudinal_d_pC_per_N": 1.6, "largest_shear_d_pC_per_N": 3.3, "size_of_hydrostatic_d_pC_per_N": 0.6, "largest_longitudinal_g_mV_m_per_N": 19.8, "largest_thickness_coupling_k2_percent": 0.1, "largest_shear_thickness_coupling_k2_percent": 0.3, "largest_clamped_film_e31f_C_per_m2": 0.1, "largest_harvesting_figure_GPa": 0.13, "e_C_per_m2": {"e11": 0.0, "e14": 0.0, "e15": 0.01, "e22": -0.08, "e31": -0.01, "e33": -0.01}, "d_pC_per_N": {"d11": -0.1, "d14": 0.9, "d15": 1.2, "d22": -1.5, "d31": -0.1, "d33": -0.4}, "elastic_constants_GPa": {"C11": 79.4, "C12": 24.3, "C13": 7.4, "C33": 26.4, "C44": 8.4, "C14": -0.6, "C15": 3.7}}, "ground_state": {"method": "r²SCAN+rVV10", "program": "dft", "energy_above_hull_meV_per_atom": 28, "magnetic_order": "none"}, "notes_on_the_results": {"notes": ["The longitudinal e is largest in size along (x, y, z) = (0.00, −1.00, 0.03), at +0.08 C/m². Of that, −0.05 comes from the electrons with the atoms held, and +0.13 from the atoms' shifts.", "A plate's most nearly longitudinal thickness vibration has a coupling k² of up to 0.1%, with the plate's normal along (x, y, z) = (0.00, −1.00, 0.02). Along it, the static permittivity with the cell held is 9.6, and the stiffness against stretching is 79 GPa. A shear thickness vibration's k² is up to 0.3%, with the normal along (x, y, z) = (0.99, 0.00, 0.10). Its motion is along (x, y, z) = (0.01, 1.00, −0.03), with an e of 0.08 C/m² in size and a stiffness at zero field of 26.6 GPa. The static permittivity along that normal is 9.5.", "In a film that its substrate holds in the plane, the transverse coefficient e₃₁,f, which is the charge on its faces for a stretch in the plane, is up to 0.10 C/m² in size, with the film's normal along (x, y, z) = (0.00, −1.00, 0.10). With that normal, e₃₁,f is −0.10 C/m² for a stretch along (x, y, z) = (1.00, 0.00, 0.00), against −0.01 for one across that. Of the −0.10, +0.07 comes from the electrons with the atoms held, and −0.17 from the atoms' shifts. The harvesting figure e₃₁,f²/ε is up to 0.13 GPa, with the normal along (x, y, z) = (0.00, −0.99, 0.16), where the film's relative permittivity is 9.5.", "In size, the largest longitudinal d is 1.6 pC/N, along (x, y, z) = (0.83, 0.51, 0.22). The largest voltage coefficient g of a plate with electrodes on its faces, which is d over the free crystal's permittivity, both along its normal, is 19.8 mV m/N, along (x, y, z) = (0.82, 0.50, 0.29). The largest shear coefficient of any cut is 3.3 pC/N in size, with the field along (x, y, z) = (0.99, 0.00, 0.10), and the shear in a plane that contains the field. The hydrostatic coefficient, which is the polarisation that an equal pressure on all sides gives, is 0.6 pC/N in size. For a field along the polar axis, in whichever sense gives the larger result, the least of the three principal strain coefficients is 0.1 pC/N. That is no further from zero than its error of 0.8 pC/N, so its sign isn't settled.", "No total e here reaches 0.1 C/m², and two programs' values can differ by 0.02 C/m², so e and the figures that follow from it are rough."]}, "run_times": {"this_property": ["r²SCAN+rVV10 finite-difference Γ-point phonons with their ground state (10 atoms, 4×4×4 k-mesh): 77 s on 16 vCPUs (AMD EPYC).", "r²SCAN DFPT permittivity and Born charges with their ground state (10 atoms, 4×4×4 k-mesh, further k-points of its own for the field's response): 15 s on 16 vCPUs (AMD EPYC).", "r²SCAN+rVV10 single point with Berry-phase polarisation, 5 runs (10 atoms, 4×4×4 k-mesh): 14 to 26 s each on 4 vCPUs (AMD EPYC), summing to 1.9 min.", "Together these used 32 vCPU-minutes."]}}